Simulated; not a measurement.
{"formula": "C18H14N4O2S", "space_group": "P-1", "property": "relaxed structure and formation energy", "method": {"name": "r²SCAN+rVV10", "program": "dft", "known_error": "On molecular and organic crystals with hydrogen in our tests, none with a Hubbard U, it put 14 formation energies 0.1 eV per atom below their measured enthalpies, and made volumes 5% too small, on average. Its competing phases and elements may have used any of our builds. Put on one zero, their energies agreed within 0.13 meV per atom in nine of ten, but about one magnetic run in fifty ended in another state."}, "notes": ["The hull is built from a list of measured and predicted phases of these elements, in the same method. Most of those were relaxed by a learned potential and then loosely by DFT, which in a few left the potential's cell as it was.", "The formation energy leaves out zero-point energy, which matters with so much hydrogen.", "The cohesive energy is relative to free atoms, and not to free molecules.", "An organic compound can lie far above the hull and still keep, since its bonds change only over high barriers.", "The groups are judged by their atoms' distances, and leave out bonds to metals.", "A label such as C1 counts that element's sites, in the structure's order.", "The formation energy is relative to graphite, H₂ molecules, O₂ molecules, N₂ molecules and orthorhombic S₈.", "Our list of phases has no other structure of this formula, so none was compared."], "caution": "Some of these results are doubtful; see the notes after them.", "values": {"formation_energy_eV_per_atom": 0.006, "energy_above_hull_meV_per_atom": 318, "cohesive_energy_eV_per_atom": 5.11, "band_gap_eV": 1.56, "gap_is_direct": false, "least_direct_gap_eV": 1.59, "density_g_per_cm3": 1.51, "volume_Å3_per_atom": 9.9, "magnetic_order": "none", "covalent_groups_of_non_metals_per_formula_unit": {"C18H14N4O2S": 1}, "dimensions_of_bonding": 0, "is_polar": false, "nearest_neighbours_Å": {"C–H": 1.08, "O–N": 1.23, "C–N": 1.33, "C–C": 1.38, "C–S": 1.77}, "neighbours": {"C1 and C7": "2 C at 1.40 to 1.41 Å (116 to 118° apart) and 1 S at 1.77 to 1.78 Å", "C2 and C9": "2 C at 1.39 to 1.41 Å and 1 N at 1.40 to 1.44 Å", "C3, C4, C5, C6, C12, C13, C14 and C17": "1 H at 1.08 to 1.09 Å and 2 C at 1.38 to 1.40 Å (C–C–C 116 to 122°)", "C8": "3 C (1 at 1.38, 1 at 1.41 and 1 at 1.50 Å)", "C10": "2 H at 1.09 Å (108° apart) and 2 C at 1.50 and 1.54 Å (C–C–C 104°)", "C11": "2 H at 1.09 Å (107° apart), 1 N at 1.48 Å and 1 C at 1.54 Å (N–C–C 105°)", "C15 and C16": "1 H at 1.08 to 1.09 Å, 1 N at 1.33 Å and 1 C at 1.39 Å (N–C–C 123°)", "C18": "3 N (2 at 1.34 and 1 at 1.37 Å)", "H1, H2, H3, H4, H5, H6, H7, H8, H9, H10, H11, H12, H13 and H14": "1 C at 1.08 to 1.09 Å", "O1 and O2": "1 N at 1.23 Å", "N1": "2 O at 1.23 Å (124° apart) and 1 C at 1.44 Å", "N2": "3 C (1 at 1.37, 1 at 1.40 and 1 at 1.48 Å)", "N3 and N4": "2 C at 1.33 to 1.34 Å (116° apart)", "S": "2 C at 1.77 and 1.78 Å (98° apart)"}, "lowest_mixture_of_other_formulas": [{"formula": "C", "share_of_atoms": 0.436}, {"formula": "(NH4)2S", "space_group": "Fm-3m", "share_of_atoms": 0.282, "formation_energy_eV_per_atom": -0.377, "structure_is_from": "OQMD"}, {"formula": "NH4CH2O2N", "space_group": "Ibam", "share_of_atoms": 0.282, "formation_energy_eV_per_atom": -0.731, "structure_is_from": "the Materials Project"}], "energy_above_that_mixture_meV_per_atom": 318}, "structure": {"cell": {"a": 7.634, "b": 7.972, "c": 13.291, "alpha": 90.74, "beta": 103.67, "gamma": 100.22}, "sites": [["C", "2i", 0.042, 0.1656, 0.3825], ["C", "2i", 0.1142, 0.2541, 0.4799], ["C", "2i", 0.1187, 0.6611, 0.9209], ["C", "2i", 0.1397, 0.7024, 0.8231], ["C", "2i", 0.1701, 0.1362, 0.3273], ["C", "2i", 0.1629, 0.7877, 1.0012], ["C", "2i", 0.2038, 0.8708, 0.8012], ["C", "2i", 0.2345, 0.9524, 0.9822], ["C", "2i", 0.2618, 0.9942, 0.8839], ["C", "2i", 0.2888, 0.1095, 0.0541], ["C", "2i", 0.3309, 0.2548, 0.9836], ["C", "2i", 0.3016, 0.6046, 0.272], ["C", "2i", 0.3019, 0.3116, 0.5194], ["C", "2i", 0.3566, 0.1889, 0.3672], ["C", "2i", 0.3693, 0.7791, 0.2846], ["C", "2i", 0.369, 0.5143, 0.2044], ["C", "2i", 0.424, 0.2774, 0.4638], ["C", "2i", 0.456, 0.2426, 0.8295], ["H", "2i", 0.0654, 0.5302, 0.934], ["H", "2i", 0.12, 0.0672, 0.2523], ["H", "2i", 0.1025, 0.6043, 0.7607], ["H", "2i", 0.1425, 0.7577, 0.0775], ["H", "2i", 0.2235, 0.3316, 0.9675], ["H", "2i", 0.1774, 0.1273, 0.0894], ["H", "2i", 0.2042, 0.5443, 0.3139], ["H", "2i", 0.3263, 0.8583, 0.3377], ["H", "2i", 0.3243, 0.3772, 0.1903], ["H", "2i", 0.3474, 0.38, 0.5946], ["H", "2i", 0.4604, 0.3411, 0.0152], ["H", "2i", 0.4082, 0.1005, 0.1168], ["H", "2i", 0.4297, 0.6837, 0.5048], ["H", "2i", 0.4515, 0.1587, 0.3235], ["O", "2i", 0.0488, 0.4132, 0.6073], ["O", "2i", 0.1554, 0.8046, 0.4694], ["N", "2i", -0.0046, 0.2901, 0.5435], ["N", "2i", 0.3378, 0.1674, 0.8861], ["N", "2i", 0.4883, 0.8576, 0.2338], ["N", "2i", 0.509, 0.4126, 0.846], ["S", "2i", 0.1946, 0.9133, 0.6692]], "relaxed_in": "r²SCAN+rVV10", "before_relaxation": {"source": "a measured one from the Crystallography Open Database", "space_group": "P-1", "cell": {"a": 7.606, "b": 8.27, "c": 13.411, "alpha": 92.07, "beta": 102.64, "gamma": 101.28}, "sites": [["C", "2i", 0.0486, 0.1641, 0.3823], ["C", "2i", 0.1261, 0.2516, 0.4781], ["C", "2i", 0.1509, 0.6679, 0.9154], ["C", "2i", 0.1612, 0.7086, 0.8172], ["C", "2i", 0.1729, 0.1353, 0.3241], ["C", "2i", 0.1877, 0.7921, 0.995], ["C", "2i", 0.2078, 0.8738, 0.7949], ["C", "2i", 0.2412, 0.9549, 0.975], ["C", "2i", 0.2577, 0.9956, 0.8764], ["C", "2i", 0.288, 0.111, 0.046], ["C", "2i", 0.2953, 0.2487, 0.9723], ["C", "2i", 0.2963, 0.6034, 0.266], ["C", "2i", 0.3149, 0.3076, 0.5148], ["C", "2i", 0.3611, 0.1876, 0.3603], ["C", "2i", 0.3609, 0.7731, 0.2791], ["C", "2i", 0.3738, 0.5178, 0.2023], ["C", "2i", 0.4332, 0.2736, 0.4561], ["C", "2i", 0.447, 0.2447, 0.8264], ["H", "2i", 0.1188, 0.5551, 0.9286], ["H", "2i", 0.1267, 0.0783, 0.2579], ["H", "2i", 0.1361, 0.6229, 0.7638], ["H", "2i", 0.1762, 0.7651, 0.0618], ["H", "2i", 0.1804, 0.2916, 0.9601], ["H", "2i", 0.1918, 0.1141, 0.0849], ["H", "2i", 0.2047, 0.5491, 0.2986], ["H", "2i", 0.313, 0.8364, 0.3232], ["H", "2i", 0.3321, 0.4012, 0.1908], ["H", "2i", 0.362, 0.3686, 0.5797], ["H", "2i", 0.401, 0.3413, 0.0002], ["H", "2i", 0.4084, 0.1204, 0.095], ["H", "2i", 0.4373, 0.6913, 0.5191], ["H", "2i", 0.442, 0.1645, 0.3194], ["O", "2i", 0.0628, 0.4137, 0.6042], ["O", "2i", 0.1367, 0.8113, 0.4601], ["N", "2i", 0.0093, 0.2871, 0.5455], ["N", "2i", 0.3167, 0.1684, 0.8762], ["N", "2i", 0.4875, 0.8521, 0.2328], ["N", "2i", 0.4968, 0.4103, 0.8437], ["S", "2i", 0.1912, 0.9166, 0.6644]]}}, "measured": ["Measured at 113 K: a = 7.606 Å, b = 8.270 Å, c = 13.411 Å, α = 92.07°, β = 102.64° and γ = 101.28° (Xie et al., The Journal of organic chemistry, 2016; COD 4031848). The relaxed volume is 4.0% smaller. In the measured cell, the relaxed fractional coordinates put every atom but H within 0.28 Å of its measured place, and every H within 0.46 Å. A measured place of H is often rough, above all where it was found with X-rays, which hardly see H and put it too near the atom that it is bonded to."], "notes_on_the_results": {"notes": ["DFT reaches this structure both by itself and after a learned potential has taken the relaxation's first steps. No distortion of lower symmetry was looked for, except any that an order of spins or orbitals brings, so the crystal may be unstable against one.", "The strongest bonds, judged by their lengths, form separate C₁₈H₁₄O₂N₄S groups, and the shortest contact between those is H–H at 2.15 Å. Between atoms other than H it is O–N at 3.13 Å.", "No moments survive from a start with parallel spins.", "The band gap is indirect, from the zone-boundary point k = (0.5, −0.5, 0) to the zone-boundary point k = (0, 0.5, 0). The least direct gap lies at the zone-boundary point k = (0.5, −0.5, 0). Here k is in the reciprocal axes of the conventional cell.", "In our tests on crystals of molecules, so narrow a gap in r²SCAN+rVV10 was typically 25 to 40% narrower than HSE06's, which may itself be too narrow."]}, "run_times": {"relaxation_and_ground_state": ["The learned potential PET-MAD, first guess at the structure, which DFT may not use (78 atoms): 1.9 min on 4 vCPUs (AMD EPYC).", "r²SCAN+rVV10 single point, 2 runs (78 atoms, spin-polarised): 33 s (12 k-points) and 35 s (18 k-points) on 16 vCPUs (Intel Xeon).", "r²SCAN+rVV10 relaxation, 5 runs (78 atoms): from 21 s (18 k-points, 2 steps) to 46 s (12 k-points, 13 steps) on 16 vCPUs, summing to 3.0 min.", "r²SCAN+rVV10 single point with band energies, 2 runs (78 atoms, 18 k-points): 36 s (bands at 61 k-points) and 49 s (bands at 66 k-points) on 16 vCPUs (Intel Xeon).", "Together these used 96 vCPU-minutes."]}}